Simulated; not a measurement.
{"formula": "YFeIrGe2", "space_group": "I-4m2", "property": "magnetic ground state among collinear orders", "method": {"name": "r²SCAN", "program": "dft", "known_error": "On metals of V to Ni other than oxides and halides in our tests, it told rightly whether a magnet has a net moment or is an antiferromagnet in 82 of 96, made strong magnets' net moments 14% too large on average, and gave moments to 13 of 22 that have no magnetic order. Its competing phases and elements may have used any of our builds. Put on one zero, their energies agreed within 0.13 meV per atom in nine of ten, but about one magnetic run in fifty ended in another state."}, "notes": ["The moments are spins alone, and a site's is that within a sphere whose radius is about 0.4 of its atom's shortest bond.", "The values with spin–orbit coupling rest on a further run, with no atom moved and the spins started along c. All the others leave it out.", "r²SCAN puts the magnetic metals Cr, Fe and Co too low in energy beside many of their compounds, so one that has been made can seem unstable, most of all where that element is among its competing phases.", "Plain r²SCAN's moments in the antiferromagnetic metals that we tested were about right where the measured ones are large, but 1 to 2 μB too high where those are about 2 μB or less. Plain r²SCAN also gives moments, small or large, to many metals that have no magnetic order."], "caution": "Some of these results are doubtful; see the notes after them.", "values": {"magnetic_order": "antiferromagnetic", "kind_of_order_is_decided_in_this_method": true, "net_moment_μB_per_formula_unit": 0.0, "site_moments_μB": {"Fe": [2.48, -2.48], "Ge": [0.03, -0.03, 0.0]}, "with_spin_orbit": {"sizes_of_spin_moments_μB": {"Fe": 2.48}}, "without_it_on_the_same_k_points": {"sizes_of_spin_moments_μB": {"Fe": 2.47}}, "list_of_orders_from_another_structure_or_filling": [{"order": "the ground state's order (spins opposed in half of the Fe–Fe pairs at 4.12 Å, all at 5.83 Å and half at 5.86 Å)", "energy_meV_per_magnetic_atom": -102}, {"order": "spins opposed in all of the Fe–Fe pairs at 4.12 Å, none at 5.83 Å and half at 5.86 Å", "energy_meV_per_magnetic_atom": -90}, {"order": "spins opposed in 3/4 of the Fe–Fe pairs at 4.12 Å, half at 5.83 Å and half at 5.86 Å", "energy_meV_per_magnetic_atom": -85}, {"order": "parallel spins", "energy_meV_per_magnetic_atom": 0}]}, "structure": {"cell": {"a": 4.043, "c": 10.481}, "sites": [["Y", "2a", 0, 0, 0], ["Fe", "2c", 0, 0.5, 0.25], ["Ir", "2d", 0, 0.5, 0.75], ["Ge", "4e", 0, 0, 0.3805]], "relaxed_in": "r²SCAN", "starting_structure": "a calculated one from the Alexandria database"}, "ground_state": {"method": "r²SCAN", "program": "dft", "energy_above_hull_meV_per_atom": 80}, "notes_on_the_results": {"notes": ["By their coarse meshes of k-points, the list's energies can be several meV off.", "The runs in the list of orders had another structure, spin state or filling of the orbitals than the ground state, so their energies don't measure the coupling of its spins.", "Spins are opposed in half of the Fe–Fe pairs at 4.04 Å and in all at 5.72 Å. The spins form alternating (101) layers, 3.8 Å apart.", "This is the lowest state found from six collinear starts. The list's distances and energies, per Fe, are from rougher runs with fewer k-points, on the structure to which parallel spins first relaxed. With the two compared states relaxed and with the full k-points, this state lies 98 meV per Fe below parallel spins. The list leaves out further states, from +15.7 up.", "Parallel spins gain 50 meV per Fe by a distortion that changes the crystal's symmetry, to which an opposed order led, and the comparison allows for that.", "In its magnetic order, a distortion strains the crystal by up to 1.1% and shifts atoms by up to 0.06 Å, which is averaged out in the structure that is given."]}}